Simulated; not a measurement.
{"subject": "Diffusion of one P adatom on monolayer 1T-HfS₂", "series": ["Adatoms on monolayer 1T-HfS₂, in which the adatom changes", "P adatoms on free-standing monolayers, in which the monolayer changes"], "substrate": "The cell has Hf₁₆S₃₂ and one adatom, in 14.53 × 14.53 Å at 60°, and is 18.4 Å high. The sheet is free-standing, with no atom held, and its unstrained r²SCAN+rVV10 lattice constant is 3.634 Å. The clean slab was relaxed in each semilocal method, also from one random shake, which found nothing lower by over 0.02 eV.", "method": {"r²SCAN+rVV10": "Plane-wave PAW in the DFT code, with a cutoff of 450 eV (the middle of a smooth one), 2 × 2 k-points centred on Γ, Gaussian smearing of 0.01 eV extrapolated to zero, and a dipole correction. Spin is collinear, with a free moment. Each site and saddle is converged to 0.03 eV/Å on DFT's own forces, and each saddle's DFT curvature along its path is negative or nearly zero, unless a doubt says otherwise. Forces had an SCF tolerance of 1e-6 eV an atom, which is looser than the default. Each energy had the default, and the program's search for lower electronic states.", "rev-vdW-DF2": "Converged in the same way at its own lattice constant (-0.1%), with a cutoff of 420 eV. Its points began at r²SCAN+rVV10's, and it had no search of its own for other sites or paths.", "PBEsol": "Converged in the same way at its own lattice constant (-1.0%), with a cutoff of 420 eV. Its points began at r²SCAN+rVV10's, and it had no search of its own for other sites or paths.", "HSE06+D3(BJ)": "Single points on r²SCAN+rVV10's structures, at 420 eV, with the search for lower electronic states. D3 has its published weights, under which its coefficients can jump along a path, so the barriers are HSE06's without it. Only each route's highest saddle was repeated.", "search": "The learned potential PET-MAD-S v1.6.0 and then PET-OMat-S v1.0.0, corrected to this case's 41 r²SCAN+rVV10 points, proposed the structures. From 8 unlike places it found 3 sites and traced 4 paths between sites. Exchange with the surface's atoms isn't covered. Every energy here is DFT's, but which sites a saddle joins, and the stability of each point in other directions, rest on that corrected potential.", "left_out": "The energies have no zero-point or thermal part, and no spin–orbit coupling. The cell is neutral, and the surface has no defects but those named."}, "known_errors": ["Against 87 measured barriers on flat faces, mostly of metals, r²SCAN+rVV10's median error is 26% (0.08 eV), more often too high than too low, which misses our mark of 20%. Between cases that share an adatom or a substrate and differ by over 0.1 eV, it has the right order in 169 of 186 pairs, with a mean error of 47% of the mean difference. The measurements have errors too, and those of different laboratories sometimes differ severalfold. Only 9 of them aren't on metals (Ge(001), Si(001), TiO2(110), graphene), and there the median error is 31% (0.09 eV), or 26% in PBEsol.", "Against 26 measured adsorption energies of metal atoms, nearly all on metals, r²SCAN+rVV10's median error is 26% (0.53 eV; always guessing the measured median gives 15%), and it binds too strongly in 21. That misses our mark of 10%.", "A harder search from other starts, begun on another potential, was made for 10 random cases of this sort. It changed 1 of 8 barriers by over 0.03 eV (+0.03 eV), and 1 more had a value in only one of the searches. Rearranged structures are only met by chance, and it met one over 0.1 eV below the usual search's lowest in none of those cases. In one its lowest site was 0.4 eV (15%) higher.", "In 5 random cases on sheets, a wider cell changed barriers by a mean of 0.01 eV (2% of their mean size) and at most 0.02 eV, and adsorption energies by a mean of 0.03 eV (1% of their mean size) and at most 0.08 eV. In 1 case the larger cell gave no barrier."], "meanings": "An adsorption energy is from the clean slab and the free atom, and is negative where the atom binds. A barrier for hopping is the highest saddle on the lowest route that was found from the adatom's lowest site to a copy of it, less that site's energy. A structure counts as rearranged, and not as a site, if an atom of the slab has left its place, or if the adatom lies over 2 Å below where it would touch the slab from above (by covalent radii).", "energies_eV": {"barrier for hopping, in the easiest direction": {"r²SCAN+rVV10": 0.448, "rev-vdW-DF2": 0.297, "PBEsol": 0.161, "HSE06": 0.451}, "adsorption energy": {"r²SCAN+rVV10": -1.166, "rev-vdW-DF2": -1.403, "PBEsol": -1.678, "HSE06+D3(BJ)": -1.348}}, "agreement_between_methods": ["The barrier for hopping spans 0.290 eV among these 4 methods, or 85% of their mean size.", "The adsorption energy spans 0.512 eV among these 4 methods, or 37% of their mean size.", "They agree on the sign of each energy that more than one of them gives."], "rates_per_second": {"about": "At 25, 100, 250 and 400 °C, for crossing one copy of that saddle from the site that its barrier counts from, by transition-state theory with no tunnelling or recrossing. The prefactors haven't been checked against measurements, and an error of 0.1 eV in a barrier changes a rate 49-fold at 25 °C and 5.6-fold at 400 °C.", "hopping, in the easiest direction": {"prefactor": "6.2e12, 7.8e12, 1.1e13, 1.4e13 (assumed to be kT/h, so these rates may be tenfold off or more)", "note": "The barrier is under 3 kT from 400 °C in PBEsol. The motion is then no longer by separate hops, and the rate is only a scale.", "r²SCAN+rVV10": "1.7e5, 6.9e6, 5.3e8, 6.2e9", "rev-vdW-DF2": "5.9e7, 7.6e8, 1.5e10, 8.4e10", "PBEsol": "1.2e10, 5.2e10, 3.1e11, 8.7e11", "HSE06": "1.5e5, 6.3e6, 4.9e8, 5.9e9", "fastest_over_slowest": "8.0e4, 8.3e3, 6.2e2, 1.5e2"}}, "routes_in_r²SCAN+rVV10": {"barrier for hopping, in the easiest direction": "Routes of this height span the whole plane. On the corrected potential one of them has 3 moves, of 1.5, 1.1 and 1.5 Å, and advances by (-3.6, 0.0) Å. At its highest saddle it is mostly the surface's atoms that move."}, "sites_and_saddles_in_r²SCAN+rVV10": {"lowest site": {"place": "0.2 Å from a bond's middle", "nearest_neighbours_A": "1 S at 2.09, 1 Hf at 2.62", "height_over_the_clean_slab's_outermost_atom_A": 1.49, "most_displaced_atom_of_the_slab": "Hf, by 0.45 Å", "adatom's_Bader_charge_e": 0.18, "adatom's_Hirshfeld_moment_muB": 0.69, "cell's_moment_muB": 1.0, "highest_filled_and_lowest_empty_level_at_the_sampled_k_points_from_the_vacuum_eV": {"r²SCAN+rVV10": [-6.11, -5.02], "HSE06+D3(BJ)": [-6.41, -4.83]}, "atoms_around_the_adatom_A": "P 0.00 0.00 0.00; S 0.00 -1.56 -1.39; Hf 0.00 0.82 -2.48; S 1.98 2.01 -1.39; S -1.99 2.00 -1.40; S 3.64 -1.27 -1.49; S -3.64 -1.27 -1.49"}, "saddle of the hop": {"energy_over_the_lowest_site_eV": 0.448, "nearest_neighbours_A": "1 S at 2.08, 1 Hf at 2.63, 1 Hf at 2.74", "height_over_the_clean_slab's_outermost_atom_A": 0.86, "most_displaced_atom_of_the_slab": "S, by 0.72 Å", "adatom's_Bader_charge_e": 0.02, "adatom's_Hirshfeld_moment_muB": 0.32, "cell's_moment_muB": 1.0, "highest_filled_and_lowest_empty_level_at_the_sampled_k_points_from_the_vacuum_eV": {"r²SCAN+rVV10": [-6.2, -5.76], "HSE06+D3(BJ)": [-6.49, -5.6]}, "adatom's_rough_share_of_the_motion_along_the_path": 0.16, "atoms_around_the_adatom_A": "P 0.00 0.00 0.00; S -1.91 -0.67 -0.47; Hf 0.53 -1.54 -2.07; Hf -1.24 1.45 -1.97; S 2.58 -0.49 -0.80; S 0.66 2.73 -0.77; S 0.44 0.48 -3.57; Hf 2.38 1.58 -2.31; S 0.48 -3.71 -0.76; S -3.19 2.60 -0.76"}, "other site 1": {"energy_over_the_lowest_site_eV": 0.442, "place": "0.6 Å from the site above a chalcogen of the lower plane", "nearest_neighbours_A": "1 S at 2.08, 2 Hf at 2.68", "height_over_the_clean_slab's_outermost_atom_A": 0.87, "most_displaced_atom_of_the_slab": "S, by 0.63 Å", "adatom's_Bader_charge_e": 0.03, "adatom's_Hirshfeld_moment_muB": 0.31, "cell's_moment_muB": 1.0, "highest_filled_and_lowest_empty_level_at_the_sampled_k_points_from_the_vacuum_eV": {"r²SCAN+rVV10": [-6.16, -5.78]}, "atoms_around_the_adatom_A": "P 0.00 0.00 0.00; S -1.73 -1.02 -0.55; Hf -1.19 1.29 -2.02; Hf 0.53 -1.70 -2.01; S 0.73 2.58 -0.79; S 2.61 -0.68 -0.79; S 0.50 0.27 -3.58; Hf 2.43 1.39 -2.32; S -3.11 2.39 -0.76; S 0.53 -3.92 -0.76"}}, "clean_surface": {"band_edges_on_a_Γ_centred_3x3_mesh_from_the_vacuum_eV": {"r²SCAN+rVV10": [-6.71, -5.08], "HSE06+D3(BJ)": [-7.02, -4.89]}, "the_same_at_the_k_points_of_the_adatom's_runs,_which_can_miss_the_edges": {"r²SCAN+rVV10": [-6.71, -5.08], "HSE06+D3(BJ)": [-7.02, -4.89]}}, "free_atom": {"moment_muB": {"r²SCAN+rVV10": 3.0, "rev-vdW-DF2": 3.0, "PBEsol": 3.0, "HSE06+D3(BJ)": 3.0}}, "run_times": ["r²SCAN+rVV10 scan of a sheet's lattice constant in the DFT code (3 atoms): 15 s on 8 vCPUs (AMD EPYC).", "r²SCAN+rVV10 relaxation of a clean slab (48 atoms): 100 s on 16 vCPUs (AMD EPYC).", "search for sites and paths on the learned potential PET-MAD-S v1.6.0 (49 atoms): 91 s on 8 vCPUs (AMD EPYC).", "r²SCAN+rVV10 single points that steer the search in the DFT code, 6 runs (49 atoms): 18 to 27 s each on one H100.", "search for sites and paths on the learned potential PET-OMat-S v1.0.0, corrected to the DFT points so far, 4 runs (49 atoms): 118 to 194 s each on 8 vCPUs (AMD EPYC).", "r²SCAN+rVV10 points that settle a minimum, and its search for lower states, in the DFT code, 2 runs (49 atoms): 38 to 41 s each on one H100.", "r²SCAN+rVV10 points that settle a saddle, and its search for lower states, in the DFT code, 3 runs (49 atoms): 59 to 64 s each on one H100.", "r²SCAN+rVV10 single point of a clean slab, with the search for lower states, in the DFT code (48 atoms): 96 s on 16 vCPUs (AMD EPYC).", "r²SCAN+rVV10 states of a free atom in the DFT code (1 atoms): 36 s on 8 vCPUs (AMD EPYC).", "r²SCAN+rVV10 single point of a clean slab, for its band edges, in the DFT code (48 atoms): 9 s on one H200.", "rev-vdW-DF2 scan of a sheet's lattice constant in the DFT code (3 atoms): 22 s on 8 vCPUs (AMD EPYC).", "rev-vdW-DF2 relaxation of a clean slab, 2 runs (48 atoms): 21 to 74 s each on 16 vCPUs (AMD EPYC).", "rev-vdW-DF2 single point of a clean slab, with the search for lower states, in the DFT code (48 atoms): 48 s on 16 vCPUs (AMD EPYC).", "rev-vdW-DF2 states of a free atom in the DFT code (1 atoms): 26 s on 8 vCPUs (AMD EPYC).", "rev-vdW-DF2 points that settle a minimum, and its search for lower states, in the DFT code (49 atoms): 26 s on one H100.", "rev-vdW-DF2 points that settle a saddle, and its search for lower states, in the DFT code (49 atoms): 37 s on one H100.", "PBEsol scan of a sheet's lattice constant in the DFT code (3 atoms): 12 s on 8 vCPUs (AMD EPYC).", "PBEsol relaxation of a clean slab, 2 runs (48 atoms): 11 to 49 s each on 16 vCPUs (AMD EPYC).", "PBEsol single point of a clean slab, with the search for lower states, in the DFT code (48 atoms): 43 s on 16 vCPUs (AMD EPYC).", "PBEsol states of a free atom in the DFT code (1 atoms): 12 s on 8 vCPUs (AMD EPYC).", "PBEsol points that settle a minimum, and its search for lower states, in the DFT code (49 atoms): 29 s on one H100.", "PBEsol points that settle a saddle, and its search for lower states, in the DFT code (49 atoms): 43 s on one H100.", "HSE06+D3(BJ) single point of a clean slab, with the search for lower states, in the DFT code (48 atoms): 32 s on one H200.", "HSE06+D3(BJ) states of a free atom in the DFT code (1 atoms): 20 s on 8 vCPUs (AMD EPYC).", "HSE06+D3(BJ) single point of a clean slab, for its band edges, in the DFT code (48 atoms): 13 s on one H200.", "HSE06+D3(BJ) single points, with the search for lower states, in the DFT code (49 atoms): 50 s on one H100."]}